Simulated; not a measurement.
{"series": "Ions by the loss of OH from Ti(NMe2)(OH)ₙ, in the gas", "what_changes": "the number of OH ligands, n", "about": "These values are gathered from the members' own records, and the series may have further members that aren't given here. A pair of members is compared in the methods that have both. The methods disagree on it if two put it in opposite orders, each by more than any stated margin, and it's otherwise too close to tell if one is within that margin. Signs are counted likewise. A percentage is null where the mean size is within the margin. Agreement between methods doesn't show that they're right.", "quantities": [{"quantity": "the threshold at 0 K of dissociative attachment, with the electron on what is lost, in eV", "methods_and_checks": ["A threshold is the least energy that an electron has to bring for the parts at rest, with no barrier or resonance calculated, and a negative one means that the step gives out energy. Single points in PySCF, in a triple-zeta basis with diffuse functions (quadruple zeta for CCSD(T)), on ωB97X-D3(BJ) structures, with a shared spin–orbit shift and, unless the value is vertical, zero-point energy. A member may never have been made. Each ion has the lowest form that any start reached. Other isomers weren't searched for, and may lie lower. Thresholds of attachment aren't checked against measurements."], "members": [{"member": "e⁻ + Ti(NMe2)(OH) → Ti(NMe2) + OH⁻", "note": "The doublet of Ti(NMe2) lies too close to its quartet to be sure of its spin.", "ωB97M-V": 3.52, "PBE0-D3(BJ)": 3.51, "r²SCAN-D4": 3.59, "B2GP-PLYP-D3(BJ)": 3.57, "CCSD(T)": 3.67}, {"member": "e⁻ + Ti(NMe2)(OH)2 → Ti(NMe2)(OH) + OH⁻", "ωB97M-V": 3.56, "PBE0-D3(BJ)": 3.56, "r²SCAN-D4": 3.64, "B2GP-PLYP-D3(BJ)": 3.57, "CCSD(T)": 3.69}, {"member": "e⁻ + Ti(NMe2)(OH)3 → Ti(NMe2)(OH)2 + OH⁻", "ωB97M-V": 2.73, "PBE0-D3(BJ)": 2.88, "r²SCAN-D4": 3.08, "B2GP-PLYP-D3(BJ)": 2.92, "CCSD(T)": 2.92}], "agreement": {"margin": 0.05, "all methods": {"on_each_member's_sign": {"agree": 3, "disagree": 0}, "on_each_pair's_order": {"agree": 2, "disagree": 0, "too_close_to_tell": 1}}, "PBE0-D3(BJ) against ωB97M-V": {"on_each_member's_sign": {"agree": 3, "disagree": 0}, "on_each_pair's_order": {"agree": 2, "disagree": 0, "too_close_to_tell": 1}, "mean_difference": 0.0467, "mean_absolute_difference_as_percent_of_the_mean_size": 1.6, "mean_absolute_difference_in_changes_between_members_as_percent_of_their_mean_size": 19.3}, "r²SCAN-D4 against ωB97M-V": {"on_each_member's_sign": {"agree": 3, "disagree": 0}, "on_each_pair's_order": {"agree": 2, "disagree": 0, "too_close_to_tell": 1}, "mean_difference": 0.167, "mean_absolute_difference_as_percent_of_the_mean_size": 5.1, "mean_absolute_difference_in_changes_between_members_as_percent_of_their_mean_size": 33.7}, "B2GP-PLYP-D3(BJ) against ωB97M-V": {"on_each_member's_sign": {"agree": 3, "disagree": 0}, "on_each_pair's_order": {"agree": 2, "disagree": 0, "too_close_to_tell": 1}, "mean_difference": 0.0833, "mean_absolute_difference_as_percent_of_the_mean_size": 2.5, "mean_absolute_difference_in_changes_between_members_as_percent_of_their_mean_size": 21.7}, "CCSD(T) against ωB97M-V": {"on_each_member's_sign": {"agree": 3, "disagree": 0}, "on_each_pair's_order": {"agree": 2, "disagree": 0, "too_close_to_tell": 1}, "mean_difference": 0.157, "mean_absolute_difference_as_percent_of_the_mean_size": 4.8, "mean_absolute_difference_in_changes_between_members_as_percent_of_their_mean_size": 7.2}}}, {"quantity": "the threshold at 0 K of dissociative ionisation, in eV", "methods_and_checks": ["A threshold is the least energy that an electron has to bring for the parts at rest, with no barrier or resonance calculated, and a negative one means that the step gives out energy. Single points in PySCF, in a triple-zeta basis with diffuse functions (quadruple zeta for CCSD(T)), on ωB97X-D3(BJ) structures, with a shared spin–orbit shift and, unless the value is vertical, zero-point energy. A member may never have been made. Each ion has the lowest form that any start reached. Other isomers weren't searched for, and may lie lower. The check that follows covers only the members that are marked as within it. On 16 measured thresholds of dissociative ionisation (of halomethanes, three hydrides and three carbonyls), ωB97M-V is off by a mean of 0.25 eV (2.1%), which passes the limit of 3% that was set beforehand, as do its trends."], "members": [{"member": "e⁻ + Ti(NMe2)(OH) → Ti(NMe2)⁺ + OH + 2 e⁻", "note": "In B2GP-PLYP-D3(BJ), Ti(NMe2)⁺ slid away from the electronic state that it started in.", "ωB97M-V": 11.03, "PBE0-D3(BJ)": 10.99, "r²SCAN-D4": 11.06, "B2GP-PLYP-D3(BJ)": 11.2, "CCSD(T)": 11.36}, {"member": "e⁻ + Ti(NMe2)(OH)2 → Ti(NMe2)(OH)⁺ + OH + 2 e⁻", "ωB97M-V": 11.39, "PBE0-D3(BJ)": 11.28, "r²SCAN-D4": 11.4, "B2GP-PLYP-D3(BJ)": 11.41, "CCSD(T)": 11.61}, {"member": "e⁻ + Ti(NMe2)(OH)3 → Ti(NMe2)(OH)2⁺ + OH + 2 e⁻", "ωB97M-V": 11.09, "PBE0-D3(BJ)": 10.98, "r²SCAN-D4": 11.05, "B2GP-PLYP-D3(BJ)": 11.01, "CCSD(T)": 11.16}], "agreement": {"margin": 0.05, "all methods": {"on_each_member's_sign": {"agree": 3, "disagree": 0}, "on_each_pair's_order": {"agree": 2, "disagree": 1}}, "PBE0-D3(BJ) against ωB97M-V": {"on_each_member's_sign": {"agree": 3, "disagree": 0}, "on_each_pair's_order": {"agree": 2, "disagree": 0, "too_close_to_tell": 1}, "mean_difference": -0.0867, "mean_absolute_difference_as_percent_of_the_mean_size": 0.8, "mean_absolute_difference_in_changes_between_members_as_percent_of_their_mean_size": 19.4}, "r²SCAN-D4 against ωB97M-V": {"on_each_member's_sign": {"agree": 3, "disagree": 0}, "on_each_pair's_order": {"agree": 2, "disagree": 0, "too_close_to_tell": 1}, "mean_difference": 0.0, "mean_absolute_difference_as_percent_of_the_mean_size": 0.2, "mean_absolute_difference_in_changes_between_members_as_percent_of_their_mean_size": 19.4}, "B2GP-PLYP-D3(BJ) against ωB97M-V": {"on_each_member's_sign": {"agree": 3, "disagree": 0}, "on_each_pair's_order": {"agree": 2, "disagree": 1}, "mean_difference": 0.0367, "mean_absolute_difference_as_percent_of_the_mean_size": 0.8, "mean_absolute_difference_in_changes_between_members_as_percent_of_their_mean_size": 69.4}, "CCSD(T) against ωB97M-V": {"on_each_member's_sign": {"agree": 3, "disagree": 0}, "on_each_pair's_order": {"agree": 2, "disagree": 1}, "mean_difference": 0.207, "mean_absolute_difference_as_percent_of_the_mean_size": 1.9, "mean_absolute_difference_in_changes_between_members_as_percent_of_their_mean_size": 72.2}}}, {"quantity": "the threshold at 0 K of dissociative attachment, with the electron on what remains, in eV", "methods_and_checks": ["A threshold is the least energy that an electron has to bring for the parts at rest, with no barrier or resonance calculated, and a negative one means that the step gives out energy. Single points in PySCF, in a triple-zeta basis with diffuse functions (quadruple zeta for CCSD(T)), on ωB97X-D3(BJ) structures, with a shared spin–orbit shift and, unless the value is vertical, zero-point energy. A member may never have been made. Each ion has the lowest form that any start reached. Other isomers weren't searched for, and may lie lower. Thresholds of attachment aren't checked against measurements."], "members": [{"member": "e⁻ + Ti(NMe2)(OH) → Ti(NMe2)⁻ + OH", "ωB97M-V": 4.45, "PBE0-D3(BJ)": 4.53, "r²SCAN-D4": 4.72, "B2GP-PLYP-D3(BJ)": 4.63, "CCSD(T)": 4.58}, {"member": "e⁻ + Ti(NMe2)(OH)2 → Ti(NMe2)(OH)⁻ + OH", "note": "In the reference determinant of CCSD(T), Ti(NMe2)(OH)⁻ is a mixture of spins (⟨S²⟩ is 1.08, against 0.75 for a pure doublet), which makes CCSD(T) and B2GP-PLYP-D3(BJ) less sure.", "ωB97M-V": 4.84, "PBE0-D3(BJ)": 4.86, "r²SCAN-D4": 5.03, "B2GP-PLYP-D3(BJ)": 5.07, "CCSD(T)": 4.98}, {"member": "e⁻ + Ti(NMe2)(OH)3 → Ti(NMe2)(OH)2⁻ + OH", "note": "The methods disagree on the spin of Ti(NMe2)(OH)2⁻: the triplet is lower in PBE0-D3(BJ), by up to 0.04 eV. The relaxed Ti(NMe2)(OH)2⁻ is taken as the singlet in every method.", "ωB97M-V": 4.39, "PBE0-D3(BJ)": 4.5, "r²SCAN-D4": 4.67, "B2GP-PLYP-D3(BJ)": 4.59, "CCSD(T)": 4.5}], "agreement": {"margin": 0.05, "all methods": {"on_each_member's_sign": {"agree": 3, "disagree": 0}, "on_each_pair's_order": {"agree": 2, "disagree": 0, "too_close_to_tell": 1}}, "PBE0-D3(BJ) against ωB97M-V": {"on_each_member's_sign": {"agree": 3, "disagree": 0}, "on_each_pair's_order": {"agree": 2, "disagree": 0, "too_close_to_tell": 1}, "mean_difference": 0.07, "mean_absolute_difference_as_percent_of_the_mean_size": 1.5, "mean_absolute_difference_in_changes_between_members_as_percent_of_their_mean_size": 20.0}, "r²SCAN-D4 against ωB97M-V": {"on_each_member's_sign": {"agree": 3, "disagree": 0}, "on_each_pair's_order": {"agree": 2, "disagree": 0, "too_close_to_tell": 1}, "mean_difference": 0.247, "mean_absolute_difference_as_percent_of_the_mean_size": 5.4, "mean_absolute_difference_in_changes_between_members_as_percent_of_their_mean_size": 20.0}, "B2GP-PLYP-D3(BJ) against ωB97M-V": {"on_each_member's_sign": {"agree": 3, "disagree": 0}, "on_each_pair's_order": {"agree": 2, "disagree": 0, "too_close_to_tell": 1}, "mean_difference": 0.203, "mean_absolute_difference_as_percent_of_the_mean_size": 4.5, "mean_absolute_difference_in_changes_between_members_as_percent_of_their_mean_size": 11.1}, "CCSD(T) against ωB97M-V": {"on_each_member's_sign": {"agree": 3, "disagree": 0}, "on_each_pair's_order": {"agree": 3, "disagree": 0}, "mean_difference": 0.127, "mean_absolute_difference_as_percent_of_the_mean_size": 2.8, "mean_absolute_difference_in_changes_between_members_as_percent_of_their_mean_size": 6.7}}}]}